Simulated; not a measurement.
{"material": "Ag₃Sn on 6H-SiC(000-1)", "family": "contacts to silicon carbide", "design": {"semiconductor": "6H-SiC", "face": "(000-1)", "contact": "Ag3Sn"}, "name": "Ag₃Sn on 6H-SiC(000-1)", "semiconductor": "6H-SiC", "semiconductor_face": "(000-1)", "contact": "Ag3Sn", "contact_structure": "relaxed from COD 9011118", "contact_space_group": "Pmmn", "spin": "none, so any magnetic order is left out", "terminating_element": null, "segregated_element": null, "method": "Periodic cells of alternating semiconductor and contact, each with two interfaces and its own orientation of the contact, which takes the strain. The learned potential PET-MAD chose each cell's endings and arrangement. Our DFT code then relaxed all but the semiconductor's middle in r²SCAN (PAW, 480 eV). A barrier joins r²SCAN's Fermi level to the bulk's HSE06 band edges through the electrostatic potential in that middle, with spin–orbit coupling in the valence edge. It is the named face's, and the interface energy is the mean of that face's and the opposite one's. The interface energy is against the bulk semiconductor and the strained contact, whose strain energy is the learned potential's, at the chemical potentials given, which are in the middle of any range that is left free, and against the pure element for any added atoms. That with no reservoir has each cell at the potentials that favour it least, of those that the two crystals allow. A relaxation has settled once its forces are under 0.12 eV/Å and the next step promises under 0.03 eV, or once they are under 0.35 eV/Å and two steps have gained under 0.03 eV.", "check_against_measurements": {"summary": "This method failed its comparison with measurements on such contacts. Against 8 published barriers of cleanly laid or reacted contacts on bare 6H-SiC, it was 0.39 eV off (root mean square), and 0.18 eV too high on average. Seven more, on oxygen-covered 3C-SiC, were 0.71 eV too low. Over all 15, the difference between two contacts was 0.51 eV off, which is worse than the 0.41 eV of predicting none, and had the right sign in only 12 of 23 pairs that differ by 0.2 eV or more. Most compounds, and interface energies, are unchecked. The calculated gaps are 0.11 to 0.14 eV under the measured ones in Hara's thesis (Kyoto University). So these values are this method's, and aren't known to be a real contact's.", "properties": {}}, "notes": ["on this polar face the barrier is rough, as the potential's slope in the semiconductor's middle is followed in a straight line to the face", "every interface is clean and at 0 K; the search lets the outer 3 to 4 Å of each crystal mix, which for a reactive metal can take up most or all of the contact, as that may be only 11 Å thick", "the search is short and can miss the lowest arrangement, and the barriers have no image lowering or band bending", "the k-mesh is shifted to leave out the zone's centre, so states at a band's very edge aren't sampled; a negative barrier means that the Fermi level lies in the band, and its size is rough", "VASP supplied the band edges' small steps from the k-mesh to the true extrema, and the spin–orbit shift", "the search could add or remove outer atoms, so the element that meets the contact needn't be the one that usually ends this face"], "caution": "Some of these results are doubtful; see the notes after them.", "electron_barrier_eV": 2.52, "hole_barrier_eV": 0.39, "hse06_band_gap_eV": 2.91, "interface_energy_J_per_m2": 1.93, "interface_energy_with_no_reservoir_J_per_m2": 2.03, "values_are": "means over the cells", "cells_without_a_result": 0, "barrier_standard_error_eV": 0.19, "barrier_standard_error_is": "from the 0.27 eV by which such a contact's cells usually scatter", "chemical_potentials_against_the_elements_eV": {"Si": -0.36, "C": -0.36, "Ag": -0.01, "Sn": -0.03}, "cells": [{"contact_face": "(100)", "contact_strains_percent": [2.2, 2.1], "area_angstrom2": 32.8, "formula": "C36Ag20Si36Sn8", "electron_barrier_eV": 2.68, "hole_barrier_eV": 0.23, "interface_energy_J_per_m2": 1.81, "rough_electron_barrier_at_the_opposite_face_eV": 1.1, "k_mesh": [6, 4, 1], "largest_force_eV_per_angstrom": 0.103, "relaxation_settled": true, "thickest_mixed_layer_angstrom": 0.0, "contact_atoms": 28, "contact_atoms_over_3.6_angstrom_from_the_semiconductors": 20, "structure_from_the_learned_potential": {"lattice_angstrom": [[4.615, 2.664, 0.0], [-3.077, 5.329, 0.0], [-2.991, 1.717, 39.612]], "species": ["Sn", "Ag", "Ag", "Ag", "Ag", "Ag", "Sn", "Sn", "Si", "Si", "Si", "Si", "C", "C", "C", "C", "Si", "Si", "Si", "Si", "C", "C", "C", "C", "Si", "Si", "Si", "Si", "C", "C", "C", "C", "Si", "Si", "Si", "Si", "C", "C", "C", "C", "Si", "Si", "Si", "Si", "C", "C", "C", "C", "Si", "Si", "Si", "Si", "C", "C", "C", "C", "Si", "Si", "Si", "Si", "C", "C", "C", "C", "Si", "Si", "Si", "Si", "C", "C", "C", "C", "Si", "Si", "Si", "Si", "C", "C", "C", "C", "Sn", "Ag", "Ag", "Ag", "Ag", "Ag", "Ag", "Sn", "Ag", "Ag", "Ag", "Sn", "Ag", "Ag", "Ag", "Sn", "Ag", "Ag", "Ag", "Sn"], "cartesian_positions_angstrom": [[2.938, 5.431, -15.45], [-0.088, 5.306, -15.357], [1.533, 2.717, -15.332], [4.611, 2.78, -15.315], [1.534, 4.453, -12.983], [-1.527, 4.411, -12.976], [0.001, 1.867, -12.961], [0.071, 6.992, -12.989], [1.533, 4.444, -10.444], [-1.54, 4.439, -10.443], [0.001, 1.783, -10.325], [0.004, 7.106, -10.342], [-0.001, 3.564, -9.768], [3.069, 3.557, -9.768], [1.545, 6.215, -9.768], [-1.537, 6.213, -9.762], [0.0, 3.559, -7.875], [1.542, 6.216, -7.875], [3.073, 3.555, -7.864], [-1.537, 6.215, -7.862], [1.536, 2.666, -7.254], [-1.536, 2.667, -7.254], [1.538, 7.993, -7.255], [0.003, 5.331, -7.252], [-1.537, 2.666, -5.352], [0.002, 5.33, -5.35], [0.0, 0.001, -5.352], [1.539, 2.666, -5.351], [1.54, 6.218, -4.723], [1.539, 0.889, -4.724], [3.077, 3.553, -4.724], [0.001, 3.553, -4.723], [1.538, 6.217, -2.831], [1.538, 0.888, -2.831], [3.077, 3.553, -2.831], [0.0, 3.553, -2.831], [0.0, 7.105, -2.204], [0.0, 1.776, -2.204], [1.538, 4.441, -2.204], [-1.538, 4.441, -2.204], [0.0, 7.105, -0.317], [0.0, 1.776, -0.317], [1.538, 4.441, -0.317], [-1.538, 4.441, -0.317], [-1.538, 2.664, 0.307], [0.0, 5.329, 0.307], [0.0, 0.0, 0.307], [1.538, 2.664, 0.307], [-1.538, 2.664, 2.2], [0.0, 5.329, 2.2], [0.0, 0.0, 2.2], [1.538, 2.664, 2.2], [0.0, 7.105, 2.831], [0.0, 1.776, 2.831], [1.538, 4.441, 2.831], [-1.538, 4.441, 2.831], [-0.0, 7.104, 4.732], [0.0, 1.774, 4.732], [1.539, 4.439, 4.732], [-1.539, 4.438, 4.732], [1.538, 6.214, 5.346], [1.538, 0.885, 5.346], [3.077, 3.55, 5.347], [-0.0, 3.55, 5.345], [0.001, 3.549, 7.256], [1.535, 0.882, 7.26], [1.539, 6.216, 7.26], [3.08, 3.548, 7.26], [-1.536, 2.662, 7.851], [-0.0, 5.323, 7.854], [1.537, 2.661, 7.854], [4.614, 2.66, 7.856], [3.054, 5.311, 9.784], [-0.001, 5.348, 9.79], [1.559, 2.646, 9.79], [-3.075, 5.325, 9.815], [-0.002, 3.546, 10.321], [1.54, 6.209, 10.343], [3.075, 3.55, 10.344], [-1.538, 6.212, 10.347], [0.009, 3.552, 12.513], [3.094, 3.536, 12.553], [1.54, 6.231, 12.553], [1.54, 0.884, 12.562], [-1.558, 4.448, 14.84], [-0.0, 1.741, 14.842], [1.628, 4.486, 14.853], [0.015, 7.106, 14.852], [3.106, 3.548, 17.21], [1.565, 6.238, 17.208], [-1.544, 6.199, 17.219], [0.001, 3.544, 17.171], [-1.528, 4.405, 19.55], [1.568, 4.474, 19.538], [0.001, 1.783, 19.522], [0.048, 7.119, 19.578], [3.1, 3.62, 21.86], [1.59, 6.239, 21.944], [-1.59, 6.168, 21.849], [0.049, 3.538, 21.928]]}, "structure_relaxed_in_r2scan": {"lattice_angstrom": [[4.615, 2.664, 0.0], [-3.077, 5.329, 0.0], [-2.984, 1.69, 39.574]], "species": ["Sn", "Ag", "Ag", "Ag", "Ag", "Ag", "Sn", "Sn", "Si", "Si", "Si", "Si", "C", "C", "C", "C", "Si", "Si", "Si", "Si", "C", "C", "C", "C", "Si", "Si", "Si", "Si", "C", "C", "C", "C", "Si", "Si", "Si", "Si", "C", "C", "C", "C", "Si", "Si", "Si", "Si", "C", "C", "C", "C", "Si", "Si", "Si", "Si", "C", "C", "C", "C", "Si", "Si", "Si", "Si", "C", "C", "C", "C", "Si", "Si", "Si", "Si", "C", "C", "C", "C", "Si", "Si", "Si", "Si", "C", "C", "C", "C", "Sn", "Ag", "Ag", "Ag", "Ag", "Ag", "Ag", "Sn", "Ag", "Ag", "Ag", "Sn", "Ag", "Ag", "Ag", "Sn", "Ag", "Ag", "Ag", "Sn"], "cartesian_positions_angstrom": [[2.922, 5.413, -15.388], [-0.081, 5.332, -15.329], [1.513, 2.692, -15.311], [4.602, 2.764, -15.314], [1.53, 4.427, -12.962], [-1.52, 4.427, -12.959], [-0.038, 1.843, -12.965], [0.106, 7.018, -13.0], [1.536, 4.44, -10.447], [-1.541, 4.439, -10.449], [0.0, 1.784, -10.328], [0.008, 7.107, -10.356], [-0.002, 3.561, -9.773], [3.074, 3.556, -9.77], [1.544, 6.213, -9.777], [-1.534, 6.216, -9.773], [0.002, 3.56, -7.876], [1.545, 6.216, -7.88], [3.076, 3.556, -7.866], [-1.535, 6.215, -7.868], [1.54, 2.666, -7.254], [-1.533, 2.668, -7.254], [1.541, 7.994, -7.254], [0.006, 5.333, -7.254], [-1.536, 2.666, -5.352], [0.003, 5.33, -5.352], [0.002, 0.0, -5.352], [1.54, 2.666, -5.352], [1.54, 6.218, -4.727], [1.54, 0.889, -4.728], [3.078, 3.554, -4.728], [0.001, 3.554, -4.728], [1.538, 6.217, -2.831], [1.538, 0.888, -2.831], [3.077, 3.553, -2.831], [0.0, 3.553, -2.831], [0.0, 7.105, -2.204], [0.0, 1.776, -2.204], [1.538, 4.441, -2.204], [-1.538, 4.441, -2.204], [0.0, 7.105, -0.317], [0.0, 1.776, -0.317], [1.538, 4.441, -0.317], [-1.538, 4.441, -0.317], [-1.538, 2.664, 0.307], [0.0, 5.329, 0.307], [0.0, 0.0, 0.307], [1.538, 2.664, 0.307], [-1.538, 2.664, 2.2], [0.0, 5.329, 2.2], [0.0, 0.0, 2.2], [1.538, 2.664, 2.2], [0.0, 7.105, 2.831], [0.0, 1.776, 2.831], [1.538, 4.441, 2.831], [-1.538, 4.441, 2.831], [-0.0, 7.105, 4.724], [0.001, 1.776, 4.725], [1.54, 4.441, 4.724], [-1.538, 4.441, 4.725], [1.539, 6.218, 5.346], [1.539, 0.888, 5.349], [3.079, 3.552, 5.347], [0.003, 3.554, 5.348], [0.002, 3.554, 7.244], [1.537, 0.887, 7.245], [1.539, 6.221, 7.242], [3.08, 3.55, 7.242], [-1.536, 2.665, 7.849], [0.002, 5.332, 7.86], [1.541, 2.664, 7.86], [4.617, 2.666, 7.863], [3.058, 5.318, 9.751], [0.001, 5.348, 9.776], [1.555, 2.654, 9.776], [-3.073, 5.33, 9.794], [-0.004, 3.55, 10.311], [1.544, 6.213, 10.339], [3.076, 3.558, 10.335], [-1.538, 6.217, 10.348], [-0.13, 3.477, 12.464], [3.069, 3.509, 12.543], [1.499, 6.225, 12.547], [1.568, 0.908, 12.559], [-1.545, 4.442, 14.843], [0.005, 1.751, 14.853], [1.619, 4.479, 14.88], [0.039, 7.122, 14.895], [3.131, 3.558, 17.22], [1.575, 6.256, 17.216], [-1.512, 6.205, 17.227], [0.01, 3.549, 17.182], [-1.51, 4.399, 19.56], [1.56, 4.458, 19.542], [0.006, 1.784, 19.539], [0.084, 7.155, 19.597], [3.102, 3.605, 21.902], [1.57, 6.229, 21.946], [-1.578, 6.169, 21.852], [0.021, 3.528, 21.901]]}}, {"contact_face": "(010)", "contact_strains_percent": [2.2, -3.7], "area_angstrom2": 49.2, "formula": "C48Ag29Si51Sn10", "electron_barrier_eV": 2.36, "hole_barrier_eV": 0.55, "interface_energy_J_per_m2": 2.05, "rough_electron_barrier_at_the_opposite_face_eV": 1.32, "k_mesh": [6, 4, 1], "largest_force_eV_per_angstrom": 0.072, "relaxation_settled": true, "thickest_mixed_layer_angstrom": 0.0, "contact_atoms": 39, "contact_atoms_over_3.6_angstrom_from_the_semiconductors": 27, "structure_from_the_learned_potential": {"lattice_angstrom": [[4.615, 2.664, 0.0], [-4.615, 7.993, 0.0], [-1.666, 1.69, 36.991]], "species": ["Sn", "Ag", "Ag", "Sn", "Ag", "Ag", "Ag", "Ag", "Ag", "Sn", "Ag", "Sn", "Si", "Si", "Si", "Si", "Si", "Si", "C", "C", "C", "C", "C", "C", "Si", "Si", "Si", "Si", "Si", "Si", "C", "C", "C", "C", "C", "C", "Si", "Si", "Si", "Si", "Si", "Si", "C", "C", "C", "C", "C", "C", "Si", "Si", "Si", "Si", "Si", "Si", "C", "C", "C", "C", "C", "C", "Si", "Si", "Si", "Si", "Si", "Si", "C", "C", "C", "C", "C", "C", "Si", "Si", "Si", "Si", "Si", "Si", "C", "C", "C", "C", "C", "C", "Si", "Si", "Si", "Si", "Si", "Si", "C", "C", "C", "C", "C", "C", "Si", "Si", "Si", "Si", "Si", "Si", "C", "C", "C", "C", "C", "C", "Si", "Si", "Si", "Ag", "Ag", "Ag", "Ag", "Ag", "Sn", "Sn", "Ag", "Ag", "Ag", "Ag", "Ag", "Ag", "Sn", "Sn", "Ag", "Ag", "Ag", "Ag", "Sn", "Sn", "Ag", "Ag", "Ag", "Ag", "Ag", "Ag"], "cartesian_positions_angstrom": [[0.519, 9.176, -16.025], [3.073, 3.566, -15.399], [1.556, 6.212, -15.411], [-0.177, 3.443, -15.386], [-2.89, 8.987, -15.149], [-1.35, 6.336, -15.148], [1.514, 4.434, -12.982], [-3.087, 7.102, -12.973], [-0.031, 1.825, -12.945], [0.144, 7.133, -12.947], [-1.513, 4.4, -12.948], [3.167, 1.882, -12.948], [-3.075, 7.107, -10.433], [1.536, 4.441, -10.424], [-0.002, 1.783, -10.42], [-1.535, 4.438, -10.421], [0.001, 7.1, -10.335], [3.071, 1.784, -10.334], [0.001, 3.556, -9.769], [1.531, 0.886, -9.766], [-1.546, 6.216, -9.766], [3.076, 3.564, -9.76], [1.546, 6.214, -9.76], [0.004, 8.886, -9.757], [0.002, 3.555, -7.882], [-3.08, 8.882, -7.873], [-1.541, 6.216, -7.873], [3.076, 3.56, -7.87], [1.543, 6.215, -7.87], [0.003, 8.885, -7.862], [1.538, 2.666, -7.254], [0.0, 5.33, -7.254], [-1.539, 7.994, -7.254], [-1.534, 2.668, -7.249], [1.539, 7.992, -7.25], [4.614, 2.667, -7.249], [-3.075, 5.329, -5.35], [-1.538, 7.994, -5.353], [-1.536, 2.667, -5.351], [0.001, 5.329, -5.354], [0.001, 0.002, -5.35], [1.539, 2.666, -5.354], [0.0, 8.882, -4.722], [1.539, 0.889, -4.722], [1.539, 6.217, -4.722], [-1.537, 6.217, -4.722], [3.077, 3.554, -4.722], [0.002, 3.554, -4.722], [0.0, 8.882, -2.831], [1.538, 0.888, -2.831], [1.538, 6.217, -2.831], [-1.538, 6.217, -2.831], [3.077, 3.553, -2.831], [0.0, 3.553, -2.831], [-1.538, 9.77, -2.204], [0.0, 1.776, -2.204], [0.0, 7.105, -2.204], [-3.077, 7.105, -2.204], [1.538, 4.441, -2.204], [-1.538, 4.441, -2.204], [-1.538, 9.77, -0.317], [0.0, 1.776, -0.317], [0.0, 7.105, -0.317], [-3.077, 7.105, -0.317], [1.538, 4.441, -0.317], [-1.538, 4.441, -0.317], [-3.077, 5.329, 0.307], [-1.538, 7.993, 0.307], [-1.538, 2.664, 0.307], [0.0, 5.329, 0.307], [0.0, 0.0, 0.307], [1.538, 2.664, 0.307], [-3.077, 5.329, 2.2], [-1.538, 7.993, 2.2], [-1.538, 2.664, 2.2], [0.0, 5.329, 2.2], [0.0, 0.0, 2.2], [1.538, 2.664, 2.2], [-1.538, 9.77, 2.831], [0.0, 1.776, 2.831], [0.0, 7.105, 2.831], [-3.077, 7.105, 2.831], [1.538, 4.441, 2.831], [-1.538, 4.441, 2.831], [-1.542, 9.783, 4.725], [-0.012, 1.786, 4.739], [0.011, 7.093, 4.725], [-3.073, 7.105, 4.713], [1.535, 4.436, 4.752], [-1.534, 4.422, 4.739], [0.001, 8.88, 5.327], [1.537, 0.884, 5.322], [1.538, 6.217, 5.37], [-1.541, 6.214, 5.322], [3.079, 3.548, 5.37], [0.001, 3.55, 5.368], [0.008, 8.884, 7.206], [1.534, 0.927, 7.211], [-1.505, 6.189, 7.212], [3.049, 3.569, 7.324], [1.541, 6.179, 7.325], [-0.006, 3.546, 7.344], [-1.529, 7.996, 7.783], [-0.015, 5.336, 7.855], [1.54, 2.644, 7.853], [-3.081, 5.34, 7.842], [-4.604, 7.981, 7.84], [-1.538, 2.661, 7.877], [-1.825, 7.822, 9.603], [-3.029, 5.725, 9.673], [-4.244, 7.834, 9.671], [-1.479, 2.692, 10.091], [-0.368, 5.492, 10.087], [1.501, 2.26, 10.086], [1.806, 7.216, 11.822], [4.075, 3.27, 11.821], [1.285, 4.289, 11.995], [-0.808, 8.404, 11.915], [-0.986, 2.973, 13.335], [-3.231, 7.01, 13.377], [1.687, 1.837, 13.35], [-0.641, 5.856, 13.356], [-1.092, 8.24, 15.004], [1.205, 4.239, 14.965], [1.639, 7.152, 14.824], [3.956, 3.163, 14.836], [-3.39, 6.94, 16.406], [-1.069, 2.901, 16.389], [-0.757, 5.774, 16.429], [1.581, 1.791, 16.427], [-1.128, 8.268, 18.038], [1.212, 4.199, 17.993], [1.603, 7.134, 17.819], [3.896, 3.13, 17.961], [-0.494, 5.91, 19.394], [1.388, 1.689, 19.438], [-3.362, 6.754, 19.399], [-1.222, 3.01, 19.397]]}, "structure_relaxed_in_r2scan": {"lattice_angstrom": [[4.615, 2.664, 0.0], [-4.615, 7.993, 0.0], [-1.682, 1.682, 36.962]], "species": ["Sn", "Ag", "Ag", "Sn", "Ag", "Ag", "Ag", "Ag", "Ag", "Sn", "Ag", "Sn", "Si", "Si", "Si", "Si", "Si", "Si", "C", "C", "C", "C", "C", "C", "Si", "Si", "Si", "Si", "Si", "Si", "C", "C", "C", "C", "C", "C", "Si", "Si", "Si", "Si", "Si", "Si", "C", "C", "C", "C", "C", "C", "Si", "Si", "Si", "Si", "Si", "Si", "C", "C", "C", "C", "C", "C", "Si", "Si", "Si", "Si", "Si", "Si", "C", "C", "C", "C", "C", "C", "Si", "Si", "Si", "Si", "Si", "Si", "C", "C", "C", "C", "C", "C", "Si", "Si", "Si", "Si", "Si", "Si", "C", "C", "C", "C", "C", "C", "Si", "Si", "Si", "Si", "Si", "Si", "C", "C", "C", "C", "C", "C", "Si", "Si", "Si", "Ag", "Ag", "Ag", "Ag", "Ag", "Sn", "Sn", "Ag", "Ag", "Ag", "Ag", "Ag", "Ag", "Sn", "Sn", "Ag", "Ag", "Ag", "Ag", "Sn", "Sn", "Ag", "Ag", "Ag", "Ag", "Ag", "Ag"], "cartesian_positions_angstrom": [[0.525, 9.193, -15.93], [3.076, 3.565, -15.385], [1.554, 6.211, -15.408], [-0.172, 3.444, -15.399], [-2.846, 8.979, -15.143], [-1.334, 6.369, -15.139], [1.501, 4.423, -12.956], [-3.099, 7.098, -12.962], [-0.02, 1.838, -12.922], [0.169, 7.118, -12.943], [-1.488, 4.384, -12.928], [3.15, 1.906, -12.938], [-3.077, 7.109, -10.433], [1.528, 4.436, -10.428], [-0.004, 1.776, -10.414], [-1.542, 4.439, -10.418], [-0.004, 7.099, -10.334], [3.068, 1.78, -10.331], [-0.005, 3.551, -9.772], [1.531, 0.885, -9.769], [-1.547, 6.215, -9.772], [3.072, 3.56, -9.767], [1.54, 6.212, -9.769], [0.002, 8.885, -9.764], [-0.001, 3.553, -7.877], [-3.081, 8.881, -7.87], [-1.542, 6.215, -7.871], [3.074, 3.56, -7.869], [1.542, 6.212, -7.871], [0.002, 8.884, -7.863], [1.538, 2.666, -7.252], [-0.001, 5.33, -7.253], [-1.539, 7.994, -7.252], [-1.537, 2.666, -7.248], [1.538, 7.992, -7.251], [4.612, 2.666, -7.251], [-3.076, 5.328, -5.35], [-1.54, 7.993, -5.351], [-1.538, 2.666, -5.35], [-0.001, 5.329, -5.352], [-0.001, 0.0, -5.35], [1.538, 2.665, -5.352], [-0.0, 8.881, -4.726], [1.537, 0.888, -4.725], [1.538, 6.217, -4.725], [-1.539, 6.217, -4.725], [3.076, 3.553, -4.725], [0.0, 3.553, -4.724], [0.0, 8.882, -2.831], [1.538, 0.888, -2.831], [1.538, 6.217, -2.831], [-1.538, 6.217, -2.831], [3.077, 3.553, -2.831], [0.0, 3.553, -2.831], [-1.538, 9.77, -2.204], [0.0, 1.776, -2.204], [0.0, 7.105, -2.204], [-3.077, 7.105, -2.204], [1.538, 4.441, -2.204], [-1.538, 4.441, -2.204], [-1.538, 9.77, -0.317], [0.0, 1.776, -0.317], [0.0, 7.105, -0.317], [-3.077, 7.105, -0.317], [1.538, 4.441, -0.317], [-1.538, 4.441, -0.317], [-3.077, 5.329, 0.307], [-1.538, 7.993, 0.307], [-1.538, 2.664, 0.307], [0.0, 5.329, 0.307], [0.0, 0.0, 0.307], [1.538, 2.664, 0.307], [-3.077, 5.329, 2.2], [-1.538, 7.993, 2.2], [-1.538, 2.664, 2.2], [0.0, 5.329, 2.2], [0.0, 0.0, 2.2], [1.538, 2.664, 2.2], [-1.538, 9.77, 2.831], [0.0, 1.776, 2.831], [0.0, 7.105, 2.831], [-3.077, 7.105, 2.831], [1.538, 4.441, 2.831], [-1.538, 4.441, 2.831], [-1.542, 9.782, 4.717], [-0.01, 1.785, 4.733], [0.009, 7.094, 4.718], [-3.076, 7.105, 4.708], [1.537, 4.44, 4.745], [-1.535, 4.426, 4.734], [-0.001, 8.88, 5.32], [1.536, 0.886, 5.32], [1.538, 6.219, 5.37], [-1.542, 6.214, 5.322], [3.078, 3.55, 5.369], [0.004, 3.554, 5.376], [0.002, 8.882, 7.187], [1.534, 0.925, 7.193], [-1.507, 6.193, 7.196], [3.058, 3.571, 7.301], [1.546, 6.188, 7.304], [0.003, 3.552, 7.343], [-1.535, 7.995, 7.777], [-0.01, 5.346, 7.856], [1.551, 2.645, 7.852], [-3.08, 5.344, 7.832], [-4.6, 7.981, 7.827], [-1.531, 2.666, 7.865], [-1.822, 7.834, 9.59], [-3.058, 5.711, 9.655], [-4.276, 7.82, 9.652], [-1.492, 2.685, 10.069], [-0.422, 5.548, 10.094], [1.524, 2.193, 10.088], [1.786, 7.209, 11.819], [4.056, 3.252, 11.821], [1.29, 4.295, 11.926], [-0.78, 8.413, 11.884], [-0.991, 2.967, 13.301], [-3.224, 7.009, 13.42], [1.682, 1.841, 13.302], [-0.643, 5.837, 13.317], [-1.092, 8.246, 14.971], [1.214, 4.236, 14.946], [1.619, 7.13, 14.831], [3.965, 3.176, 14.846], [-3.391, 6.946, 16.428], [-1.043, 2.911, 16.382], [-0.767, 5.774, 16.406], [1.596, 1.789, 16.429], [-1.111, 8.27, 18.002], [1.207, 4.201, 17.96], [1.611, 7.127, 17.812], [3.9, 3.146, 17.996], [-0.497, 5.908, 19.359], [1.411, 1.699, 19.431], [-3.356, 6.755, 19.389], [-1.221, 3.015, 19.395]]}}], "notes_on_the_results": {"notes": ["at hole barriers under 0.48 eV the Fermi level is inside r²SCAN's own valence band, whose holes may hold the barrier up", "the search could add or remove atoms at the chemical potentials given, as if from a reservoir, and the interface energy includes what that gained; had the two crystals been their only source, with pure elements left over, the same cells would give 2.03 J/m², or less if those elements reacted in turn"]}, "run_times": ["structure search with the learned potential PET-MAD, 2 runs (100 to 138 atoms): 372 to 739 s each on 16 vCPUs (AMD EPYC).", "r²SCAN relaxation in our DFT code, 2 runs (100 to 138 atoms): 194 to 268 s each on 16 vCPUs (Intel Xeon).", "r²SCAN single point in our DFT code (100 atoms): 309 s on 16 vCPUs (Intel Xeon).", "r²SCAN single point in our DFT code (138 atoms): 552 s on 16 vCPUs (Intel Xeon)."]}